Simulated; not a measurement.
{"formula": "FePdSb4", "space_group": "P2/m", "property": "plasma frequency and Fermi velocity", "method": {"name": "r²SCAN", "program": "The DFT code and BoltzTraP2 26.3.1", "known_error": "In our tests on 28 metals, its plasma frequencies missed the measured ones by 13% in the median and were mostly too high, most of all in the magnets Fe and FeSn, at 1.7 and 2.6 times the measured."}, "notes": ["BoltzTraP2 interpolated the bands from 560 irreducible k-points. The sums over the Fermi surface are at 300 K, without spin–orbit coupling. The plasma frequency is Drude's, unscreened. All electrons are taken to have one mean free path λ, which isn't calculated. Correlations that make electrons heavier are left out.", "These are the figures of the magnetic order that is given, and can change much with that order.", "The remaining notes are on the crystal's structure and ground state.", "r²SCAN puts the magnetic metals Cr, Fe and Co too low in energy beside many of their compounds, so one that has been made can seem unstable, most of all where that element is among its competing phases.", "r²SCAN can give a metal moments that are too large, or that the real one lacks, and can choose the wrong order."], "values": {"plasma_frequency_eV": 3.06, "rms_fermi_velocity_1e5_m_per_s": 6.15, "resistivity_times_mean_free_path_1e-16_ohm_m2": 33.8, "lowest_plasma_frequency_eV": 1.47, "highest_plasma_frequency_eV": 4.67, "resistivity_times_mean_free_path_along_best_axis_1e-16_ohm_m2": 15.1, "resistivity_times_mean_free_path_along_worst_axis_1e-16_ohm_m2": 119}, "structure": {"cell": {"a": 5.642, "b": 3.571, "c": 6.568, "beta": 89.73}, "sites": [["Fe", "1a", 0, 0, 0], ["Pd", "1h", 0.5, 0.5, 0.5], ["Sb", "2m", 0.1854, 0, 0.6484], ["Sb", "2n", 0.294, 0.5, 0.1304]], "relaxed_in": "r²SCAN", "starting_structure": "a calculated one, made by putting other elements into a structure from the Materials Project or the Crystallography Open Database and relaxing it with the learned potential PET-OMat"}, "ground_state": {"method": "r²SCAN", "program": "dft", "energy_above_hull_meV_per_atom": 35, "magnetic_order": "antiferromagnetic"}, "notes_on_the_results": {"notes": ["The plasma frequency is 4.67 eV along b, 2.01 at 18° from [10−1] and 1.47 at 9° from [101], with a root mean square of 3.06. On their own k-mesh, these sums have 0.21 states per eV and atom at the Fermi level.", "The resistivity times λ is 15.1 × 10⁻¹⁶ Ω m² along b, 69.7 at 18° from [10−1] and 119 at 10° from [101], with a harmonic mean of 33.8."]}, "run_times": {"this_property": ["r²SCAN single point with band energies, 5 runs (12 atoms, 330 k-points, spin-polarised): from 55 s (bands at 320 k-points) to 2.1 min (bands at 560 k-points) on 16 vCPUs, summing to 6.9 min.", "BoltzTraP2, band interpolation and Boltzmann transport, 3 runs (12 atoms, 14 bands): from 4 s (78 irreducible k-points) to 5 s (560 irreducible k-points) on 4 vCPUs (Intel Xeon), summing to 13 s.", "Together these used 1.9 vCPU-hours."]}}